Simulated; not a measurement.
{"material": "amorphous Co₄₉Fe₂₄Zr₁₅Si₁₂", "nominal_atomic_percent": {"Co": 49.0, "Fe": 24.0, "Si": 12.0, "Zr": 15.0}, "how_its_cells_were_made": "The learned potential PET-OMat-S 1.0 cooled 4 melts of about 100 atoms (starting temperature 2000 to 2200 K) at 22 to 24 K/ps, with its pressure corrected to DFT's, to 45% of their starting temperature, and then to 300 K in a few ps. VASP, in r²SCAN at one k-point, with collinear spin from a ferromagnetic start, then relaxed each glass's atoms and volume at 0 K. So fast a quench leaves more disorder than a real glass has, and the composition may really crystallise or unmix.", "cell": "Number 2 of 4. One cell's values scatter about the glass's.", "atoms_in_the_cell": {"Co": 50, "Fe": 24, "Si": 12, "Zr": 15}, "structure": {"method": "A learned potential's quench, relaxed in r²SCAN by VASP.", "cubic_cell_side_angstrom": 10.909, "positions_angstrom": {"Co": [[10.4, 6.59, 5.4], [9.12, 7.1, 7.58], [8.48, 8.33, 2.17], [2.23, 8.78, 1.14], [0.67, 0.65, 3.72], [7.04, 8.69, 7.88], [4.12, 4.55, 0.0], [6.38, 6.8, 6.42], [1.87, 7.57, 5.05], [9.92, 4.33, 4.6], [2.75, 0.51, 6.9], [6.33, 9.94, 10.49], [2.32, 4.9, 1.43], [8.71, 3.11, 6.29], [6.84, 1.8, 7.88], [4.6, 5.72, 2.21], [7.24, 6.09, 2.03], [8.34, 4.03, 8.41], [3.63, 7.0, 0.25], [7.29, 1.73, 5.16], [5.92, 0.44, 1.44], [9.43, 2.01, 4.03], [4.82, 5.94, 8.88], [10.58, 2.81, 8.53], [4.47, 1.96, 7.93], [8.24, 10.54, 0.79], [0.34, 10.88, 7.59], [0.55, 5.88, 3.25], [1.23, 5.0, 5.51], [3.09, 5.25, 4.0], [7.47, 3.79, 4.08], [4.66, 8.06, 7.27], [0.9, 6.65, 0.98], [9.1, 1.21, 7.58], [10.21, 4.8, 7.02], [8.13, 5.03, 10.89], [10.05, 10.8, 9.79], [1.77, 3.7, 10.21], [10.72, 8.69, 6.29], [1.82, 1.9, 1.39], [6.71, 7.81, 3.89], [9.61, 6.41, 1.4], [4.1, 9.71, 10.79], [1.36, 7.76, 9.98], [2.02, 8.9, 7.45], [3.68, 3.12, 2.22], [4.92, 10.07, 3.71], [9.71, 10.65, 2.49], [5.26, 0.77, 5.83], [5.69, 1.61, 3.42]], "Fe": [[4.7, 3.56, 4.32], [8.44, 8.21, 5.52], [5.61, 7.94, 9.65], [10.33, 1.8, 1.75], [6.12, 3.8, 9.58], [2.67, 9.39, 3.41], [3.57, 9.5, 5.75], [9.73, 10.84, 5.34], [10.56, 8.95, 0.51], [9.12, 9.68, 7.61], [1.43, 4.32, 7.8], [2.41, 5.78, 9.48], [5.95, 9.18, 5.7], [5.99, 5.63, 4.29], [4.35, 7.55, 4.41], [3.08, 3.21, 6.21], [7.24, 6.03, 8.68], [2.04, 2.05, 8.44], [8.85, 6.33, 3.65], [6.26, 1.4, 10.13], [0.86, 6.73, 7.42], [3.58, 0.1, 1.76], [0.04, 4.1, 0.86], [9.03, 4.03, 2.29]], "Si": [[3.36, 8.06, 9.1], [1.08, 10.65, 1.7], [10.71, 8.63, 8.77], [1.29, 10.22, 5.45], [5.95, 6.0, 0.09], [2.6, 7.08, 2.65], [8.22, 5.49, 5.93], [7.83, 10.84, 9.14], [7.94, 1.68, 2.25], [0.44, 1.82, 10.47], [3.71, 3.95, 8.61], [7.39, 10.8, 6.56]], "Zr": [[3.16, 1.16, 4.29], [7.52, 10.34, 3.71], [4.85, 10.4, 8.25], [8.62, 2.44, 10.47], [5.43, 8.39, 1.72], [10.37, 5.66, 9.6], [10.86, 8.53, 3.38], [6.16, 3.59, 1.54], [3.89, 1.94, 10.61], [1.14, 3.38, 3.37], [3.51, 5.94, 6.59], [6.02, 3.94, 6.72], [8.24, 8.08, 10.32], [1.83, 10.41, 9.8], [0.44, 2.16, 6.09]]}}, "density": {"method": "The volume that VASP's r²SCAN gave after the learned potential's quench.", "known_error": "Against 31 measured amorphous metals it was 3% high on average, and its root-mean-square error in a change was 9%.", "g_per_cm3": 7.67}}